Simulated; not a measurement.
{"material": "amorphous SiO₂/largely crystalline HfO₂ with an oxide layer of 75% Y and 25% Eu", "family": "dipole layers between amorphous silica and largely crystalline hafnia", "design": {"dopant": "Y", "codopant": "Eu", "share": 25}, "added_cations_1e14_per_cm2": {"Eu": 1.81, "Y": 5.44}, "method": "Learned potentials made this structure. NEP89 quenched the two films, and PET-MAD relaxed them, and then, with every mass set to 25 u, melted the middle of the stack at 5000 K, held it at 3200 K for 4.5 ps, cooled it to 1400 K in 9 ps and then to 100 K, and relaxed it. r²SCAN in VASP at 420 eV (PAW, Γ point, dipole correction) then relaxed it for up to 12 steps, towards 0.12 eV/Å. Atoms tagged 0 stayed where the potentials put them, and those tagged 2 moved as one body. A threshold shift is the vacuum step of a blank, which is the same stack with a layer of HfO₂, less this stack's. The learned potential is poor for open 4f shells, so it melted Y in place of Eu, and only the DFT relaxation tells the two apart. There Eu is trivalent, with its 4f electrons held in the core, so their levels are left out of the gap. Our DFT code has no PAW file of Eu, Gd or Yb with 4f in the core, so VASP calculated these cells. The undoped ones are our DFT code's.", "check_against_measurements": "This method missed its check: for six elements, differences between mean shifts were 0.32 V off, where 0.25 was allowed and predicting no change gives 0.44. That supports a large change's direction, and not its size. The other quantities are unchecked. No measured shift was compared for Eu. Measured with Y alone, in other stacks: −0.14 V for 0.1 nm of its oxide, and −0.22 V for 0.7 nm (Zheng et al., IEEE Transactions on Electron Devices, 2022).", "limits": "There is no silicon channel, gate metal or fixed charge, and the layer was put at the interface by hand. The potentials have no explicit long-range electrostatics. PET-MAD's energies favour large dipoles more than r²SCAN's do, so it probably exaggerates differences between layers. The slab's free faces can set its gap. The melt's height is fixed by an assumed volume for each oxide, which the added thickness mostly repeats.", "note": "This is one small glass. Its step scatters from glass to glass by 0.6 to 1.2 V, depending on the layer, so only the mean of many is a prediction. A state's shares are of its weight inside VASP's PAW spheres, and another division would give other shares.", "zero_of_the_shifts": "The blank only adds HfO₂ to HfO₂, which should shift nothing, yet its vacuum step lies 0.26 ± 0.05 V from that of the stack with no layer, for an unknown cause. So the zero of these shifts is unsure by about that much, and those from the blank were mostly more negative than the measured ones.", "threshold_shift_of_all_cells_V": {"mean": -0.601, "standard_error": 0.073, "cells": 128, "mean_from_the_stack_with_no_layer": -0.336}, "r2SCAN": {"vacuum_step_hafnia_less_silica_eV": -1.426, "slab_gap_eV": 4.3, "highest_filled_state_shares": {"O": 0.89, "Si": 0.0, "Hf": 0.01, "Y": 0.04, "Eu": 0.07}, "lowest_empty_state_shares": {"O": 0.15, "Si": 0.0, "Hf": 0.83, "Y": 0.01, "Eu": 0.0}, "threshold_shift_V": -0.47, "largest_force_left_eV_per_angstrom": 0.054, "dopants": {"Eu": {"effective_coordination_number": 4.86, "oxygen_bond_angstrom": 2.285, "share_of_its_oxygens_on_Si": 0.55, "share_of_its_oxygens_on_Hf": 0.55}, "Y": {"effective_coordination_number": 5.59, "oxygen_bond_angstrom": 2.285, "share_of_its_oxygens_on_Si": 0.36, "share_of_its_oxygens_on_Hf": 0.6}}, "Si_O_Si_bridges": 42, "oxygens_on_one_Si": 12, "O_O_bonds": 0}, "structure_from_the_learned_potentials": {"cell_angstrom": [10.5, 10.5, 29.0], "elements": "O O O O Si Si O Si Si Si Si O O Si O O O O Si O O O Si O O O Si Si O Si Si Si Si O O O O Si O O O Si O Si O O O O Si O O O O O O Si Si O Si O O O O O Si O O O O Si O O Hf O O O O O O O O O O O O O O Hf O Hf O Hf O O Hf O O O O O Hf Hf O Hf O O O O O Hf O Hf Hf Hf O Hf O Hf O Hf O O O O O O Hf Hf Hf O Hf O O O Hf Hf Hf O O O O Hf Hf O O Y Y O Y Eu O O Y O O Y O O Eu O O Y O O", "tags": "11100110101111110100100100100100010101110111101110000011010011101010010111211112112221122211221212112121222222211222121212121112221211212112111211111111111111111111", "positions_angstrom": [[1.594, 4.58, 13.73], [7.632, 5.887, 13.289], [2.162, 2.882, 15.856], [1.158, 9.436, 7.209], [10.282, 9.322, 8.015], [6.358, 5.64, 12.333], [5.437, 2.931, 15.157], [3.871, 9.848, 6.523], [5.364, 4.218, 16.216], [7.702, 5.45, 6.475], [3.77, 0.26, 9.456], [4.023, 7.037, 10.684], [1.505, 5.406, 11.083], [9.079, 6.492, 13.769], [3.958, 8.855, 12.655], [9.528, 5.587, 15.1], [6.388, 6.367, 6.276], [1.76, 3.013, 10.33], [8.786, 3.986, 8.868], [4.925, 8.612, 6.353], [10.272, 4.478, 9.252], [4.45, 1.598, 8.845], [5.206, 7.167, 7.036], [8.801, 9.929, 11.802], [5.641, 7.363, 8.601], [8.546, 9.056, 5.435], [3.858, 7.282, 12.272], [4.771, 2.083, 7.332], [7.656, 3.997, 5.74], [1.286, 4.453, 9.803], [1.164, 9.407, 5.597], [3.706, 4.853, 7.932], [9.131, 0.048, 5.838], [4.795, 4.975, 9.16], [3.899, 6.18, 6.996], [7.998, 3.575, 10.21], [9.299, 10.493, 7.468], [7.612, 3.12, 11.72], [6.402, 9.809, 12.768], [6.7, 5.212, 16.267], [9.624, 7.906, 7.555], [10.294, 10.008, 11.146], [2.441, 6.883, 12.946], [7.72, 0.29, 12.618], [4.742, 10.355, 10.728], [0.422, 7.996, 5.189], [2.374, 0.552, 10.182], [6.504, 6.256, 10.841], [5.258, 6.395, 9.814], [3.931, 3.467, 7.1], [6.352, 2.299, 7.199], [4.395, 0.877, 6.288], [0.125, 0.099, 5.132], [2.744, 9.601, 5.338], [7.991, 0.834, 14.14], [1.574, 1.619, 11.129], [9.46, 7.758, 5.919], [8.686, 3.416, 12.849], [7.792, 2.586, 6.546], [8.871, 6.288, 5.699], [0.874, 9.388, 12.142], [7.188, 1.554, 11.716], [6.237, 4.018, 12.183], [8.246, 1.367, 5.556], [4.878, 10.199, 12.358], [8.867, 2.793, 7.757], [2.087, 1.671, 12.676], [2.251, 5.004, 8.63], [7.91, 5.144, 8.08], [1.288, 5.752, 12.628], [3.472, 9.816, 8.111], [10.35, 9.377, 9.627], [0.804, 4.427, 15.731], [3.115, 6.045, 20.208], [1.416, 9.464, 23.866], [3.094, 7.728, 18.203], [1.706, 6.204, 16.371], [5.815, 7.711, 17.932], [5.617, 5.826, 19.637], [6.659, 5.966, 23.868], [3.107, 9.411, 20.196], [4.136, 5.035, 15.591], [1.731, 7.714, 22.049], [9.474, 9.469, 23.816], [9.47, 5.973, 23.823], [7.5, 2.154, 16.425], [0.359, 2.549, 19.772], [5.511, 0.716, 23.437], [4.261, 4.223, 21.856], [8.103, 5.969, 22.346], [8.336, 9.348, 20.112], [4.51, 7.67, 19.705], [4.261, 0.716, 21.85], [6.986, 4.218, 22.053], [7.11, 5.992, 18.3], [6.985, 0.717, 22.052], [2.995, 4.405, 18.315], [4.217, 5.976, 23.814], [5.421, 3.69, 17.787], [0.509, 7.898, 18.118], [5.515, 4.218, 23.44], [4.507, 0.668, 19.691], [6.985, 7.718, 22.055], [4.383, 4.116, 19.716], [1.734, 0.716, 22.048], [9.513, 0.718, 21.862], [9.473, 2.467, 23.817], [6.66, 9.468, 23.868], [1.731, 4.22, 22.043], [2.849, 9.465, 22.332], [4.218, 9.469, 23.805], [9.84, 0.793, 19.797], [1.813, 9.505, 18.592], [0.268, 0.716, 23.443], [9.512, 4.22, 21.863], [5.51, 7.717, 23.441], [8.407, 7.59, 18.081], [0.269, 4.217, 23.444], [0.524, 0.569, 18.01], [0.266, 7.715, 23.447], [0.419, 9.515, 20.074], [1.415, 5.962, 23.867], [3.236, 9.024, 15.361], [1.416, 2.47, 23.86], [8.869, 7.971, 14.236], [3.15, 2.431, 20.15], [7.112, 2.365, 18.467], [2.851, 5.968, 22.335], [8.101, 9.468, 22.344], [4.218, 2.468, 23.804], [9.677, 4.22, 19.693], [6.659, 2.467, 23.864], [8.441, 0.739, 18.376], [3.15, 0.55, 18.206], [8.103, 2.467, 22.343], [9.703, 7.738, 19.769], [2.85, 2.469, 22.33], [5.655, 2.403, 19.902], [8.372, 2.481, 20.213], [9.513, 7.714, 21.862], [8.31, 6.04, 20.132], [1.746, 6.003, 18.477], [7.113, 9.426, 18.383], [4.26, 7.716, 21.852], [0.429, 4.414, 17.848], [3.355, 2.988, 14.076], [6.189, 0.674, 15.475], [4.43, 0.782, 13.512], [9.444, 0.906, 16.206], [3.708, 7.198, 16.107], [5.017, 6.338, 12.986], [5.622, 9.416, 19.875], [9.64, 8.18, 16.16], [9.944, 2.95, 15.624], [8.149, 4.194, 18.32], [1.927, 2.436, 18.172], [0.333, 5.965, 19.927], [10.282, 6.311, 12.71], [8.082, 3.726, 14.892], [5.885, 0.598, 17.945], [7.801, 9.674, 16.431], [1.937, 9.96, 13.904], [0.274, 9.863, 15.406], [0.035, 1.138, 11.015]]}, "structure_after_r2SCAN": {"cell_angstrom": [10.5, 10.5, 29.0], "elements": "O O O O Si Si O Si Si Si Si O O Si O O O O Si O O O Si O O O Si Si O Si Si Si Si O O O O Si O O O Si O Si O O O O Si O O O O O O Si Si O Si O O O O O Si O O O O Si O O Hf O O O O O O O O O O O O O O Hf O Hf O Hf O O Hf O O O O O Hf Hf O Hf O O O O O Hf O Hf Hf Hf O Hf O Hf O Hf O O O O O O Hf Hf Hf O Hf O O O Hf Hf Hf O O O O Hf Hf O O Y Y O Y Eu O O Y O O Y O O Eu O O Y O O", "tags": "11100110101111110100100100100100010101110111101110000011010011101010010111211112112221122211221212112121222222211222121212121112221211212112111211111111111111111111", "positions_angstrom": [[1.524, 4.4, 13.57], [7.572, 5.665, 13.206], [2.05, 2.632, 15.628], [1.158, 9.436, 7.209], [10.282, 9.322, 8.015], [6.284, 5.506, 12.267], [5.408, 2.712, 14.916], [3.871, 9.848, 6.523], [5.231, 3.977, 15.968], [7.702, 5.45, 6.475], [3.738, 0.262, 9.424], [3.987, 6.949, 10.644], [1.604, 5.372, 11.023], [9.027, 6.301, 13.592], [3.891, 8.744, 12.578], [9.481, 5.43, 14.941], [6.388, 6.367, 6.276], [1.671, 2.96, 10.274], [8.786, 3.986, 8.868], [4.925, 8.612, 6.353], [10.245, 4.498, 9.293], [4.45, 1.598, 8.845], [5.206, 7.167, 7.036], [8.71, 9.809, 11.671], [5.641, 7.363, 8.601], [8.546, 9.056, 5.435], [3.799, 7.173, 12.227], [4.771, 2.083, 7.332], [7.656, 3.997, 5.74], [1.28, 4.428, 9.771], [1.164, 9.407, 5.597], [3.706, 4.853, 7.932], [9.131, 0.048, 5.838], [4.819, 4.942, 9.13], [3.899, 6.18, 6.996], [7.899, 3.514, 10.113], [9.299, 10.493, 7.468], [7.506, 2.992, 11.58], [6.319, 9.712, 12.71], [6.496, 5.046, 16.043], [9.624, 7.906, 7.555], [10.238, 9.921, 11.115], [2.406, 6.766, 12.961], [7.637, 0.182, 12.473], [4.681, 10.285, 10.675], [0.422, 7.996, 5.189], [2.318, 0.529, 10.107], [6.485, 6.196, 10.821], [5.255, 6.363, 9.786], [3.931, 3.467, 7.1], [6.352, 2.299, 7.199], [4.395, 0.877, 6.288], [0.125, 0.099, 5.132], [2.744, 9.601, 5.338], [7.938, 0.735, 13.975], [1.486, 1.557, 11.054], [9.46, 7.758, 5.919], [8.631, 3.248, 12.66], [7.792, 2.586, 6.546], [8.871, 6.288, 5.699], [0.802, 9.301, 12.127], [7.065, 1.427, 11.565], [6.132, 3.888, 12.078], [8.246, 1.367, 5.556], [4.794, 10.082, 12.282], [8.867, 2.793, 7.757], [2.007, 1.57, 12.585], [2.251, 5.004, 8.63], [7.91, 5.144, 8.08], [1.268, 5.638, 12.552], [3.472, 9.816, 8.111], [10.363, 9.31, 9.612], [0.71, 4.184, 15.514], [2.943, 5.785, 19.891], [1.237, 9.183, 23.522], [2.935, 7.473, 17.924], [1.644, 5.93, 16.128], [5.644, 7.446, 17.65], [5.43, 5.553, 19.332], [6.48, 5.684, 23.525], [2.925, 9.147, 19.871], [3.979, 4.71, 15.289], [1.552, 7.432, 21.706], [9.295, 9.188, 23.473], [9.291, 5.692, 23.48], [7.376, 1.89, 16.229], [0.169, 2.287, 19.466], [5.332, 0.435, 23.094], [4.082, 3.942, 21.512], [7.924, 5.688, 22.003], [8.155, 9.055, 19.812], [4.337, 7.407, 19.402], [4.082, 0.435, 21.507], [6.807, 3.937, 21.71], [6.947, 5.74, 18.042], [6.806, 0.436, 21.709], [2.845, 4.134, 18.021], [4.038, 5.695, 23.47], [5.274, 3.42, 17.519], [0.36, 7.612, 17.823], [5.336, 3.936, 23.097], [4.323, 0.4, 19.365], [6.806, 7.436, 21.712], [4.223, 3.832, 19.403], [1.555, 0.435, 21.705], [9.334, 0.436, 21.519], [9.294, 2.186, 23.474], [6.48, 9.186, 23.525], [1.552, 3.939, 21.7], [2.67, 9.184, 21.989], [4.039, 9.187, 23.462], [9.682, 0.518, 19.49], [1.643, 9.234, 18.27], [0.089, 0.434, 23.1], [9.333, 3.939, 21.52], [5.331, 7.436, 23.098], [8.236, 7.333, 17.801], [0.09, 3.935, 23.101], [0.352, 0.312, 17.747], [0.087, 7.433, 23.104], [0.243, 9.23, 19.749], [1.236, 5.681, 23.524], [3.234, 8.912, 15.228], [1.236, 2.188, 23.516], [8.795, 7.8, 13.976], [2.979, 2.15, 19.827], [6.951, 2.096, 18.209], [2.672, 5.686, 21.992], [7.922, 9.186, 22.001], [4.039, 2.187, 23.461], [9.521, 3.962, 19.374], [6.48, 2.186, 23.521], [8.252, 0.441, 18.122], [2.971, 0.273, 17.891], [7.924, 2.186, 22.0], [9.548, 7.463, 19.459], [2.671, 2.188, 21.987], [5.473, 2.121, 19.613], [8.205, 2.217, 19.898], [9.334, 7.433, 21.519], [8.137, 5.766, 19.824], [1.607, 5.741, 18.199], [6.941, 9.166, 18.104], [4.081, 7.435, 21.509], [0.286, 4.174, 17.588], [3.305, 2.841, 13.909], [6.04, 0.435, 15.256], [4.332, 0.652, 13.426], [9.293, 0.668, 15.961], [3.699, 6.968, 15.836], [4.973, 6.245, 12.946], [5.438, 9.154, 19.562], [9.482, 7.946, 15.935], [9.852, 2.71, 15.438], [7.982, 3.938, 18.018], [1.748, 2.164, 17.884], [0.158, 5.708, 19.628], [10.236, 6.119, 12.545], [7.956, 3.512, 14.713], [5.712, 0.342, 17.661], [7.622, 9.411, 16.162], [1.88, 9.895, 13.87], [0.201, 9.616, 15.277], [-0.046, 1.052, 10.976]]}, "run_times": ["melt and quench of 2 cells with the learned potential PET-MAD, 64 runs (164 atoms): 2,312 to 5,777 s each on 4 vCPUs (AMD EPYC, Intel Xeon).", "r²SCAN relaxation in VASP, 128 runs (164 atoms): 1,114 to 4,416 s each on 16 vCPUs (AMD EPYC, Intel Xeon).", "HSE06 single point in VASP, 4 runs (164 atoms): 1,417 to 2,151 s each on 16 vCPUs (AMD EPYC)."]}